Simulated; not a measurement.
{"formula": "YZnSn", "space_group": "P6_3/mmc", "property": "phonon spectrum", "method": {"name": "harmonic phonons by finite displacements in r²SCAN", "program": "The DFT code for the forces and phonopy 4.13 for the interpolation, with our own scripts for the force constants and sums", "known_error": "In our tests on crystals that r²SCAN makes metals without moments, the entropy at 298 K was typically 2% from the measured one and at worst 13% too low (13 crystals), the highest optical frequency at Γ, without any longitudinal shift, typically 4% and at worst 14% (14), and the zone's boundary wasn't tested."}, "notes": ["The force constants are from frozen waves at 8 distinct wavevectors, on a superlattice that is at least 15 Å across.", "The electrons are smeared by 0.15 eV, which weakens any anomaly that comes from the Fermi surface.", "The sums over the modes are given whether or not the crystal survives to each temperature, and leave out anharmonicity, thermal expansion and the electrons' part.", "The k-points can move a metal's low modes far: in our tests a denser mesh raised one by half in one metal, and made a large imaginary one real in another.", "An instability that the Fermi surface causes between the calculated wavevectors could be missed, as could a weak one to a uniform strain.", "The Debye temperature is that of a Debye spectrum with the same mean frequency, and can lie far from the usual one, which rests on the sound waves.", "The dispersion's lines are in the reciprocal axes of the conventional cell, and run from Γ up to the wave that doubles the primitive cell. A point with * is interpolated, which is least sure for the lowest branches, and can make a real mode imaginary.", "The values leave out spin–orbit coupling."], "values": {"has_imaginary_modes": false, "highest_frequency_cm-1": 213, "optical_frequencies_at_gamma_cm-1": [53, 53, 66, 66, 66, 79, 98, 98, 110, 114, 114, 116, 116, 122, 123, 129, 129, 145, 154, 156, 156, 159, 162, 162, 164, 196, 196, 198, 198, 205, 205, 206, 206], "frequencies_at_zone_boundary_cm-1": {"A": [30, 30, 30, 30, 37, 37, 84, 84, 84, 84, 99, 99, 118, 118, 121, 121, 123, 123, 123, 123, 149, 149, 159, 159, 159, 159, 162, 162, 197, 197, 197, 197, 206, 206, 206, 206], "M": [65, 69, 71, 73, 79, 79, 79, 82, 82, 99, 102, 103, 106, 107, 110, 124, 125, 129, 134, 143, 149, 151, 154, 154, 160, 163, 163, 163, 192, 195, 195, 198, 200, 202, 211, 213], "L": [67, 67, 72, 72, 78, 78, 79, 79, 92, 92, 102, 102, 107, 107, 118, 118, 126, 126, 140, 140, 150, 150, 154, 154, 161, 161, 163, 163, 194, 194, 196, 196, 202, 202, 212, 212]}, "dispersion_cm-1": {"(ζ, 0, 0)": {"ζ = 0": [0, 0, 0, 53, 53, 66, 66, 66, 79, 98, 98, 110, 114, 114, 116, 116, 122, 123, 129, 129, 145, 154, 156, 156, 159, 162, 162, 164, 196, 196, 198, 198, 205, 205, 206, 206], "ζ = 1/4*": [51, 53, 61, 64, 70, 75, 75, 85, 95, 97, 101, 101, 105, 112, 115, 119, 123, 128, 130, 138, 140, 144, 146, 151, 153, 161, 164, 165, 195, 197, 199, 200, 203, 205, 209, 210], "ζ = 1/2": [65, 69, 71, 73, 79, 79, 79, 82, 82, 99, 102, 103, 106, 107, 110, 124, 125, 129, 134, 143, 149, 151, 154, 154, 160, 163, 163, 163, 192, 195, 195, 198, 200, 202, 211, 213]}, "(ζ, ζ, 0)": {"ζ = 0": [0, 0, 0, 53, 53, 66, 66, 66, 79, 98, 98, 110, 114, 114, 116, 116, 122, 123, 129, 129, 145, 154, 156, 156, 159, 162, 162, 164, 196, 196, 198, 198, 205, 205, 206, 206], "ζ = 1/3": [70, 70, 78, 78, 81, 83, 83, 83, 90, 90, 102, 109, 110, 110, 128, 130, 130, 130, 130, 137, 137, 142, 159, 159, 160, 160, 174, 174, 178, 178, 200, 200, 201, 201, 212, 212], "ζ = 1/2": [65, 69, 71, 73, 79, 79, 79, 82, 82, 99, 102, 103, 106, 107, 110, 124, 125, 129, 134, 143, 149, 151, 154, 154, 160, 163, 163, 163, 192, 195, 195, 198, 200, 202, 211, 213]}, "(0, 0, ζ)": {"ζ = 0": [0, 0, 0, 53, 53, 66, 66, 66, 79, 98, 98, 110, 114, 114, 116, 116, 122, 123, 129, 129, 145, 154, 156, 156, 159, 162, 162, 164, 196, 196, 198, 198, 205, 205, 206, 206], "ζ = 1/4*": [15, 15, 19, 44, 44, 55, 73, 73, 88, 94, 94, 107, 117, 117, 117, 118, 121, 123, 127, 127, 146, 152, 157, 157, 160, 161, 161, 164, 197, 197, 198, 198, 205, 205, 206, 206], "ζ = 1/2": [30, 30, 30, 30, 37, 37, 84, 84, 84, 84, 99, 99, 118, 118, 121, 121, 123, 123, 123, 123, 149, 149, 159, 159, 159, 159, 162, 162, 197, 197, 197, 197, 206, 206, 206, 206]}}, "density_of_states": {"bin_width_cm-1": 20, "percent_of_modes": [0, 1, 3, 13, 14, 11, 14, 16, 7, 10, 12]}, "mean_frequency_cm-1": 133, "mean_frequency_by_element_cm-1": {"Y": 131, "Zn": 144, "Sn": 123}, "debye_temperature_of_the_mean_frequency_K": 255, "widest_gap_cm-1": 0, "zero_point_energy_meV_per_atom": 24.7, "vibrational_free_energy_meV_per_atom": {"50 K": 24, "100 K": 19, "200 K": -4, "298 K": -38, "600 K": -188, "1000 K": -446}, "vibrational_entropy_J_per_K_mol_atoms": {"50 K": 4.5, "100 K": 14.3, "200 K": 28.9, "298 K": 38.3, "600 K": 55.4, "1000 K": 68.1}, "isochoric_heat_capacity_J_per_K_mol_atoms": {"50 K": 9.5, "100 K": 18.3, "200 K": 22.9, "298 K": 24.0, "600 K": 24.7, "1000 K": 24.9}, "isochoric_specific_heat_at_298_K_J_per_g_K": 0.264, "mean_on_site_force_constant_N_per_m": {"Y": 98, "Zn": 92, "Sn": 121}, "rms_displacement_along_one_axis_at_298_K_Å": {"Y": 0.086, "Zn": 0.1, "Sn": 0.082}, "rms_displacement_along_one_axis_at_0_K_Å": {"Y": 0.04, "Zn": 0.047, "Sn": 0.037}, "rms_displacement_by_axis_at_298_K_Å": {"Y": {"c": 0.085, "perpendicular to c": 0.087}, "Zn": {"c": 0.124, "perpendicular to c": 0.085}, "Sn": {"c": 0.089, "perpendicular to c": 0.078}}}, "structure": {"cell": {"a": 4.454, "c": 16.166}, "sites": [["Y", "2a", 0, 0, 0], ["Y", "2b", 0, 0, 0.25], ["Zn", "4f", "1/3", "2/3", 0.1611], ["Sn", "4f", "1/3", "2/3", 0.6145]], "relaxed_in": "r²SCAN", "starting_structure": "a calculated one from the Materials Project"}, "ground_state": {"method": "r²SCAN", "program": "dft", "energy_above_hull_meV_per_atom": 0, "magnetic_order": "none"}, "notes_on_the_results": {"notes": ["The zone's boundary is listed only where a wave doubles the cell. The softest mode there has 43% of its kinetic energy on Sn, 31% on Y and 25% on Zn, and moves the atoms mostly perpendicular to c.", "The spectrum has no gap wider than 6 cm⁻¹."]}, "run_times": {"this_property": ["r²SCAN single point (12 atoms, 576 k-points): 35 s on 4 vCPUs (AMD EPYC).", "r²SCAN single point, 40 runs: from 47 s (12 atoms, 576 k-points) to 10 min (72 atoms, 96 k-points) on 16 vCPUs, summing to 2.3 h.", "phonopy, phonon spectrum and thermal properties from given force constants (12 atoms): 3 s on 4 vCPUs (AMD EPYC).", "phonopy, phonon density of states from given force constants (12 atoms): 2 s on 4 vCPUs (AMD EPYC).", "phonopy, phonon dispersion from given force constants (12 atoms): 2 s on 4 vCPUs (AMD EPYC).", "Together these used 37 vCPU-hours."]}}